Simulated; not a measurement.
{"formula": "CaCuAl3", "space_group": "I4mm", "property": "optical response and colour of a metal", "method": {"name": "r²SCAN", "program": "dft", "known_error": "In our tests on 21 metals, its reflectance near 633 nm missed the measured one by 4 percentage points in the median, but by 19 to 28 in copper, TiN and AuAl₂, and in an earlier test by 38 in VN."}, "notes": ["The spectrum is that of independent particles, without local fields or spin–orbit coupling. The free electrons' damping isn't calculated, but taken as 0.1 eV. The transitions between bands are smeared by 0.1 eV, and their lifetimes, which would smooth peaks and dips, are left out.", "A reflectance is a flat surface's at normal incidence, and the colour is that of its mirror reflection in daylight. They and ε are means over polarisations. The film is free-standing and has that mean ε, and the sunlight is AM1.5G. The sphere is far smaller than the wavelength, and a value for a range is a mean over photon energy. The dip is the lowest clear local minimum from 390 to 750 nm, and its place is only rough.", "r²SCAN puts the filled d bands of Cu too high, so any transitions from them begin too low, in a true metal by some tenths of an eV.", "The lowest plasmon is taken as the first energy at which ε₁ rises through zero with an ε₂ under 2, or under 5 if that zero is sharp. The strongest peak of energy loss can lie far higher. Over 8 eV ε₁ often grazes zero, so the plasmon can be many eV wide, and another zero could have counted. Its energy hasn't been tested against measurement."], "values": {"unscreened_plasma_energy_of_free_electrons_eV": 5.99, "least_unscreened_plasma_energy_over_polarisations_eV": 5.94, "polarisation_of_plasmon_and_onset": "none, as they are those of the mean ε", "lowest_plasmon_eV": 13.31, "interband_onset_eV": null, "reflectance_percent": {"450 nm": 56, "550 nm": 58, "633 nm": 55, "650 nm": 53}, "permittivity_at_633_nm": {"ε1": 2.0, "ε2": 24}, "dip_in_reflectance": {"wavelength_nm": 700, "reflectance_percent": 49}, "interband_ε2": {"0.5 eV": 27, "0.75 eV": 27, "1 eV": 20, "1.25 eV": 16, "1.5 eV": 18, "2 eV": 24, "3 eV": 19, "5 eV": 4.6}, "colour_CIELAB": {"L*": 80, "a*": 1, "b*": 1, "C*": 1}, "sunlight_absorbed_by_an_opaque_piece_percent": 38, "daylight_through_a_10_nm_film_percent": 22, "width_of_hyperbolic_range_eV": 0.0, "absorption_of_a_small_sphere_in_water_um2_per_um3": {"400 to 700 nm": 13, "700 to 1350 nm": 7.0}, "mean_interband_ε2_from_800_to_2500_nm": 22}, "structure": {"cell": {"a": 4.133, "c": 11.076}, "sites": [["Ca", "2a", 0, 0, 0], ["Cu", "2a", 0, 0, 0.3871], ["Al", "2a", 0, 0, 0.6065], ["Al", "4b", 0, 0.5, 0.2619]], "relaxed_in": "r²SCAN", "starting_structure": "a calculated one from the Alexandria database"}, "ground_state": {"method": "r²SCAN", "program": "dft", "energy_above_hull_meV_per_atom": 21, "magnetic_order": "none"}, "notes_on_the_results": {"notes": ["The free electrons' plasma energy is 5.99 eV (5.9 across c and 6.1 along c). The mean ε₁ first rises through zero at 1.70 eV, but with an ε₂ of 17 that is too damped to count as a plasmon. The lowest zero that is sharp, or has little loss, is the plasmon at 13.31 eV.", "Up to 8 eV, the mean ε₂ of the transitions between bands has a local peak of 24 at 2.0 eV. It is already over 1 at 0.3 eV, the lowest energy that is looked at, so no onset is given. A clear window, in which it stays under 1 just above the plasmon, is looked for only where the plasmon lies under 5 eV.", "At 633 nm, by axis, ε is −0.32 + 26i across c and 6.7 + 20i along c. Depending on the polarisation, it reflects 58% across c and 50% along c, a contrast of 8 points.", "Between 0.5 and 5 eV, a small sphere of it in water absorbs with its most prominent peak at 1.56 eV, where its cross-section for each volume is 11 μm² per μm³ and ε is −1.8 + 8.2i for the polarisation that absorbs most. By 5 eV that cross-section has risen further, to 104. The sphere's plasmon needs ε₁ near −3.5 and a small ε₂.", "From 1.95 eV to 2.58 eV, ε₁ is negative for one polarisation and positive for another, and that is the widest of several such stretches. But to count as hyperbolic it has to be larger in size than ε₂ in both, and no such range is 0.05 eV wide. Within that stretch it comes nearest at 2.05 eV, where ε is −4.4 + 26i across c and 3.5 + 21i along c."]}, "run_times": {"this_property": ["r²SCAN single point with independent-particle optics (5 atoms, 800 k-points, 400-point k-mesh for the optics, 54 bands, k·p interpolation between the k-points): 37 s on 4 vCPUs (AMD EPYC)."]}}